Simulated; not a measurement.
{"material": "amorphous As₅₀Te₅₀", "family": "infrared chalcogenide glasses", "design": {"base": "Te", "second": "As", "second_percent": 50, "third": null, "third_percent": 0, "fourth": null, "fourth_percent": 0}, "nominal_atomic_percent": {"As": 50.0, "Te": 50.0}, "method": "One cell of this glass, which learned potentials quenched from the melt and DFT then relaxed. One cell's values scatter about the glass's. The melts were cooled under a load, which was chosen to bring six trial glasses near their measured densities. So fast a quench leaves more disorder than a real glass has, and the composition may really crystallise or unmix. VASP then calculated the cells in r²SCAN+rVV10 at one k-point, without spin. A cell counts as relaxed if no force is over 0.15 eV/Å. A learned potential proposes how the ions follow a strain or a field, and directions in which it slides are pinned. That can leave one cell's modulus a fifth too high. The moduli are Voigt's averages, an upper bound. Neighbours are counted within 0.4 Å of the sum of their covalent radii but not across four-membered rings, and their means are over the atoms. The mean bond length averages each kind of bond's median. The formation energy is from the elements' crystals and molecules, whose runs had their own cutoff and k-meshes, with no correction. The electrons' responses are plain r²SCAN's. The spectrum is of independent electrons on a finer mesh, with the empty bands raised by HSE06's shift. Tauc's line is fitted where α is 100,000 to 400,000 per cm. The index is at 1550 nm, from that spectrum alone. The index leaves out the defects' absorption, below the Tauc gap or under 0.25 eV in r²SCAN. A nearly gapless cell's index can be a fifth from the others'.", "check_against_measurements": {"summary": "Against measurements on chalcogenide films and glasses, this method's mean error, and its root-mean-square error in a change, were: density 3% low and 4% (32 cases, and 1 with no value); Young's modulus 14% low and 20% (32 cases); index 7% high and 11% (18 cases); dielectric constant κ 4% high and 24% (8 cases, and 2 with no value); Tauc gap 22% low and 29% (27 cases). Over amorphous materials of all sorts, they were 1% high and 2% for 50 bond lengths, and 1% high and 13% for 53 coordination numbers. Between like materials the Tauc gap did no better than predicting no change. There were too few cases to judge dielectric constant κ. No formation energy or thermal conductivity was compared.", "properties": {"density": {"bar": "met", "least_change_taken_as_resolved": "10%"}, "Young's modulus": {"bar": "missed, with an error in a change of 20%, against a bar of 13% and 44% for predicting no change", "least_change_taken_as_resolved": "22%"}, "refractive index": {"bar": "missed, with an error in a change of 11%, against a bar of 3.5% and 22% for predicting no change", "least_change_taken_as_resolved": "13%"}, "mean bond length": {"bar": "missed, with an error in a change of 2.7% among films, against a bar of 2% and 22% for predicting no change", "least_change_taken_as_resolved": "4%"}, "mean coordination number": {"bar": "missed, with an error in a change of 13% (15% among films), against a bar of 10% and 69% for predicting no change", "least_change_taken_as_resolved": "17%"}}, "failed": {"Tauc gap, between like materials": "an error in a change of 29%, against a bar of 9% and 24% for predicting no change"}}, "atoms_in_the_cell": {"As": 50, "Te": 50}, "density_g_per_cm3": 5.404, "youngs_modulus_gpa": 21.161, "mean_coordination": 2.58, "mean_bond_length_angstrom": 2.643, "formation_energy_ev_per_atom": 0.121, "bulk_modulus_gpa": 15.768, "shear_modulus_gpa": 8.29, "failures": [], "structure_from_the_learned_potential": {"cubic_cell_side_angstrom": 14.478, "positions_angstrom": {"As": [[2.194, 2.14, 12.666], [11.983, 2.756, 8.632], [2.092, 8.08, 1.515], [4.551, 1.05, 3.673], [9.425, 11.653, 13.402], [6.342, 0.821, 5.387], [11.281, 13.929, 10.502], [8.567, 5.239, 8.761], [12.756, 9.743, 8.675], [1.148, 10.345, 10.15], [4.966, 5.402, 14.385], [7.13, 11.428, 1.938], [1.381, 8.351, 7.18], [10.485, 0.694, 14.022], [7.186, 10.829, 13.988], [9.603, 10.683, 11.114], [4.066, 1.789, 14.23], [13.496, 10.688, 2.335], [11.051, 5.102, 8.488], [1.706, 0.733, 1.63], [3.002, 7.069, 9.978], [2.518, 10.814, 12.16], [11.761, 4.684, 5.591], [11.951, 9.02, 1.333], [12.751, 4.136, 2.017], [10.0, 6.497, 2.845], [13.878, 6.251, 2.603], [5.494, 7.26, 1.513], [2.711, 4.351, 11.66], [3.699, 13.704, 10.109], [10.581, 12.178, 7.96], [2.742, 5.997, 13.498], [12.446, 2.392, 6.212], [9.403, 10.622, 6.433], [3.949, 7.715, 12.132], [13.956, 7.54, 8.596], [5.934, 6.185, 12.219], [0.2, 1.081, 3.596], [14.263, 0.169, 0.173], [5.117, 4.196, 10.93], [7.574, 12.755, 9.415], [3.597, 6.887, 3.124], [2.972, 9.29, 8.859], [12.063, 7.716, 3.43], [4.974, 12.157, 6.855], [12.473, 13.1, 6.688], [8.893, 13.892, 7.519], [8.524, 3.616, 5.258], [10.741, 4.195, 3.415], [8.011, 1.709, 3.783]], "Te": [[9.608, 1.201, 9.35], [0.975, 13.206, 4.482], [2.934, 2.766, 4.957], [2.664, 12.702, 2.243], [10.953, 11.019, 4.227], [2.161, 12.462, 8.333], [2.916, 1.766, 9.269], [1.703, 13.368, 12.247], [6.18, 9.073, 4.67], [13.436, 14.179, 8.937], [0.393, 2.889, 14.457], [8.483, 4.247, 11.22], [0.408, 11.589, 0.289], [0.87, 9.277, 3.52], [10.62, 8.557, 7.582], [11.252, 5.366, 11.119], [5.044, 6.618, 8.166], [4.823, 10.988, 11.002], [12.207, 1.324, 12.085], [3.818, 10.306, 5.34], [7.41, 3.16, 7.629], [6.646, 10.594, 8.2], [2.14, 0.617, 6.822], [9.305, 2.992, 0.058], [2.684, 4.523, 2.461], [5.936, 2.936, 2.493], [13.844, 10.775, 6.494], [0.019, 4.046, 8.56], [9.456, 12.604, 2.503], [12.515, 0.304, 2.175], [11.384, 5.048, 14.428], [6.759, 5.332, 4.241], [10.557, 0.89, 5.254], [4.195, 13.589, 13.943], [8.774, 7.141, 5.111], [14.078, 4.567, 11.198], [6.852, 12.762, 5.068], [14.299, 5.119, 5.049], [0.33, 7.862, 11.046], [13.051, 11.606, 12.466], [2.773, 6.126, 6.687], [8.573, 13.985, 12.573], [11.691, 9.271, 11.844], [5.842, 0.14, 8.871], [8.183, 8.467, 11.271], [13.45, 7.46, 14.361], [5.953, 2.184, 12.422], [4.225, 9.492, 0.86], [6.518, 13.935, 1.372], [8.124, 8.385, 14.041]]}}, "structure_relaxed_by_dft": {"cubic_cell_side_angstrom": 14.599, "positions_angstrom": {"As": [[2.282, 2.264, 12.819], [11.992, 2.792, 8.713], [2.098, 7.974, 1.628], [4.783, 1.162, 3.82], [9.327, 11.896, 13.448], [6.645, 0.823, 5.448], [11.241, 14.113, 10.736], [8.543, 5.139, 8.933], [12.818, 9.875, 8.874], [1.092, 10.373, 10.38], [4.956, 5.375, 14.369], [7.261, 11.517, 1.981], [1.159, 8.42, 7.319], [10.222, 0.718, 14.262], [7.217, 10.84, 14.156], [9.554, 10.882, 11.176], [4.351, 1.968, 14.198], [13.637, 10.745, 2.339], [10.994, 5.115, 8.381], [1.936, 0.766, 1.825], [3.036, 7.105, 9.985], [2.7, 10.965, 12.208], [12.092, 4.619, 5.522], [11.942, 9.075, 1.588], [12.699, 4.173, 1.732], [10.165, 6.547, 3.074], [14.008, 6.148, 2.433], [5.579, 7.185, 1.412], [2.618, 4.437, 11.727], [3.629, 14.053, 10.193], [10.687, 12.216, 8.165], [2.77, 6.148, 13.517], [12.574, 2.311, 6.318], [9.656, 10.628, 6.522], [4.092, 7.781, 12.122], [13.938, 7.639, 8.903], [5.974, 6.151, 12.224], [0.283, 0.925, 3.749], [0.037, 0.595, 0.199], [4.961, 4.316, 10.848], [7.383, 12.916, 9.28], [3.772, 6.898, 3.155], [2.842, 9.324, 8.884], [12.356, 7.629, 3.58], [4.722, 12.436, 6.581], [12.615, 13.269, 7.037], [9.024, 13.899, 7.516], [8.746, 3.628, 5.277], [10.854, 4.169, 3.461], [8.363, 1.635, 3.844]], "Te": [[9.597, 1.153, 9.343], [1.03, 13.129, 4.553], [3.462, 3.064, 5.183], [2.705, 12.849, 2.241], [11.177, 11.037, 4.376], [2.186, 12.668, 8.436], [2.392, 1.736, 9.484], [1.787, 13.44, 12.45], [6.483, 9.293, 5.343], [13.51, 14.313, 9.321], [0.498, 3.229, 14.594], [8.903, 4.037, 11.393], [0.467, 11.481, 0.207], [0.882, 9.335, 3.571], [10.899, 8.546, 7.531], [11.271, 5.632, 10.98], [4.907, 6.749, 8.041], [5.021, 11.283, 11.038], [12.071, 1.341, 12.448], [3.882, 10.327, 5.135], [7.426, 3.136, 7.616], [6.113, 10.729, 8.148], [2.041, 0.481, 6.904], [9.26, 3.081, 0.136], [2.866, 4.432, 2.802], [6.249, 2.844, 2.385], [13.994, 10.989, 6.736], [14.426, 4.183, 8.556], [9.67, 12.548, 2.552], [12.838, 0.38, 2.13], [11.307, 5.374, 14.427], [7.011, 5.184, 4.032], [10.757, 0.734, 5.247], [4.345, 13.843, 14.209], [8.907, 7.077, 5.359], [13.967, 4.487, 11.25], [6.943, 12.82, 5.119], [14.564, 4.704, 4.634], [0.387, 7.983, 11.301], [13.193, 11.805, 12.64], [2.586, 6.219, 6.656], [8.429, 14.194, 12.589], [11.701, 9.572, 11.981], [5.665, 0.104, 8.585], [8.234, 8.587, 11.387], [13.251, 7.628, 14.437], [5.844, 2.133, 12.021], [4.228, 9.392, 0.866], [6.715, 14.056, 1.472], [8.357, 8.479, 14.145]]}}, "run_times": ["melt and quench on a learned NEP in LAMMPS, and an anneal on PET-MAD-S 1.6, 6 runs (100 atoms): 761 to 1,036 s each on 4 vCPUs (AMD EPYC, Intel Xeon).", "r²SCAN+rVV10 relaxation in VASP, 6 runs (100 atoms): 620 to 1,695 s each on 16 vCPUs (AMD EPYC, Intel Xeon).", "r²SCAN response to a field in VASP, with no result, 3 runs: 53 to 71 s each on 16 vCPUs (Intel Xeon).", "r²SCAN+rVV10 elastic constants in VASP, 6 runs (100 atoms): 675 to 1,159 s each on 16 vCPUs (AMD EPYC, Intel Xeon).", "HSE06 levels in VASP, 4 runs (100 atoms): 166 to 1,042 s each on 16 vCPUs (AMD EPYC, Intel Xeon).", "r²SCAN optical spectrum in VASP, 4 runs (100 atoms): 416 to 892 s each on 16 vCPUs (AMD EPYC, Intel Xeon).", "r²SCAN response to a field in VASP (100 atoms): 1,526 s on 16 vCPUs (Intel Xeon).", "r²SCAN+rVV10 force constants in VASP (100 atoms): 471 s on 16 vCPUs (AMD EPYC)."]}